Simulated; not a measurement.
{"material": "Ca(001) on Mo₂C(111) (ζ-Fe₂N structure)", "family": "metal films on conducting carbides and nitrides", "design": {"metal": "Ca(001)", "substrate": "Mo2C(111)"}, "interface": "Ca(001) on Mo₂C(111) (ζ-Fe₂N structure)", "metal_structure": "fcc", "model": "A clean film on a clean face, at 0 K. It is strained to a common cell with at least six of its atoms to a layer, and never to a smaller one or a multiple of that, even where the two lattices match, so it usually meets the face at many different sites. The work of adhesion is the work to part them, or twice the metal's surface energy if that is less. The contact angle follows from it by the Young–Dupré equation.", "method": "r²SCAN+rVV10 with PAW at 450 eV, in the DFT code. The learned potential PET-MAD searched for the face's reconstruction and the film's placing, and DFT relaxed the lowest that it found, with the ceramic's lower half held and the film's outer layers rigid. There is no dipole correction. Each material's crystal and surface energy, and an insulator's band edges, were calculated once beforehand, and aren't among this design's timed runs.", "check_against_measurements": {"summary": "The work of adhesion was compared with published wetting, mostly read at second hand (Samsonov 1980, Xiao 1996, Nicholas 1998, Frage 2002, and others). Nearly all is of liquid drops, whose works were divided by 0.78, the median ratio of the liquids' measured tensions to the calculated surface energies. Only six pairs on these crystals were scored, too few for a verdict. Changes between Ag, Cu, Co and Ni on TiN were 0.89 J/m² off, against 1.68 for predicting none. The one change of substrate was 2.7 J/m² off, against a single doubtful angle for Co on ZrN, so the least change is supported only for a change of metal. On TiN and TiC, Ag, Cu, Co and Sn came out 0.5 to 1.2 J/m² too high. Pairs that reacted in the laboratory or were disputed were left out, though some are allowed here, such as Co on TiC. The angle was not scored, and the height is unchecked. Those six are all on the rock salt structure. Two that were found later, Cu on Mo₂C and Ag on Ti₂SnC, were missed by 0.1 and 0.2 J/m². The second was calculated to wet fully, so its value is just twice silver's surface energy. The other structures are unchecked, as are films of Sb, Bi and compounds.", "properties": {"work of adhesion": {"bar": "missed, with an error in a change of 1.30 J/m² where at most 0.45 was allowed, on 4 independent changes where 8 were needed", "least_change_taken_as_resolved": "1.5 J/m²"}}}, "caution": "Some of these results are doubtful; see the notes after them.", "work_of_adhesion_J_per_m2": 1.1, "work_to_part_J_per_m2": 2.23, "work_to_part_before_sides_relax_J_per_m2": 2.62, "work_to_part_by_PET_MAD_J_per_m2": 1.91, "given_back_as_sides_relax_J_per_m2": {"film": 0.29, "ceramic": 0.1}, "contact_angle_degrees": 0, "metal_surface_energy_J_per_m2": 0.55, "ceramic_surface_energy_mean_of_both_faces_J_per_m2": 3.09, "first_layer_above_highest_ceramic_atom_angstrom": 1.55, "first_layer_to_nearest_ceramic_atom": {"Ca–Mo": {"least_angstrom": 2.94, "mean_angstrom": 3.03, "film_atoms": 10, "film_atoms_near_the_least": 10, "near_means_within_angstrom": 0.35}, "Ca–C": {"least_angstrom": 2.51, "mean_angstrom": 2.82, "film_atoms": 10, "film_atoms_near_the_least": 8, "near_means_within_angstrom": 0.35}}, "in_the_top_angstrom_of_a_cell_of_the_bare_face": "3 Mo and 2 C", "area_angstrom2": 146.9, "film_principal_strains": [0.0042, -0.0493], "angle_as_laid_between_film_shortest_in_plane_bond_and_face_shortest_repeat_degrees": 21.3, "k_mesh": [3, 2, 1], "crystals": ["Mo₂C is indexed in Pbcn, with a = 4.718 Å, b = 6.040 Å, c = 5.197 Å, as DFT relaxed it. It started from the Materials Project's entry mp-1552, which PET-MAD relaxed first."], "structure_relaxed_by_PET_MAD": {"cell_angstrom": [[-3.171, 6.978, 0.0], [-17.888, -6.978, 0.0], [0.0, 0.0, 29.996]], "elements": ["Mo", "Mo", "Mo", "Mo", "Mo", "Mo", "Mo", "Mo", "Mo", "C", "C", "C", "C", "C", "C", "Mo", "Mo", "Mo", "Mo", "Mo", "Mo", "C", "C", "C", "C", "C", "C", "Mo", "Mo", "Mo", "Mo", "Mo", "Mo", "Mo", "Mo", "Mo", "Mo", "Mo", "Mo", "Mo", "Mo", "Mo", "Mo", "Mo", "Mo", "C", "C", "C", "C", "C", "C", "Mo", "Mo", "Mo", "Mo", "Mo", "Mo", "C", "C", "C", "C", "C", "C", "Mo", "Mo", "Mo", "Mo", "Mo", "Mo", "Mo", "Mo", "Mo", "Mo", "Mo", "Mo", "Mo", "Mo", "Mo", "Mo", "Mo", "Mo", "C", "C", "C", "C", "C", "C", "Mo", "Mo", "Mo", "Mo", "Mo", "Mo", "C", "C", "C", "C", "C", "C", "Mo", "Mo", "Mo", "Mo", "Mo", "Mo", "Mo", "Mo", "Mo", "Ca", "Ca", "Ca", "Ca", "Ca", "Ca", "Ca", "Ca", "Ca", "Ca", "Ca", "Ca", "Ca", "Ca", "Ca", "Ca", "Ca", "Ca", "Ca", "Ca", "Ca", "Ca", "Ca", "Ca", "Ca", "Ca", "Ca", "Ca", "Ca", "Ca", "Ca", "Ca", "Ca", "Ca", "Ca", "Ca", "Ca", "Ca", "Ca", "Ca"], "positions_angstrom": [[-11.291, 0.836, 5.5], [-4.272, 0.836, 5.5], [-18.311, 0.836, 5.5], [-8.486, 0.463, 6.064], [-1.466, 0.463, 6.064], [-15.506, 0.463, 6.064], [-13.281, -1.49, 6.278], [-6.262, -1.49, 6.278], [-20.301, -1.49, 6.278], [-9.851, 2.102, 6.064], [-2.832, 2.102, 6.064], [-13.7, -4.876, 6.064], [-8.293, -1.649, 6.086], [-4.445, 5.328, 6.086], [-15.313, -1.649, 6.086], [-10.319, -1.716, 6.608], [-6.471, 5.262, 6.608], [-17.339, -1.716, 6.608], [-11.352, 3.382, 6.91], [-4.332, 3.382, 6.91], [-15.2, -3.595, 6.91], [-10.26, -3.76, 6.891], [-6.412, 3.217, 6.891], [-17.28, -3.76, 6.891], [-11.796, -0.235, 7.039], [-4.776, -0.235, 7.039], [-18.816, -0.235, 7.039], [-8.456, 3.144, 7.264], [-1.436, 3.144, 7.264], [-12.304, -3.834, 7.264], [-13.312, 1.204, 7.472], [-6.292, 1.204, 7.472], [-17.16, -5.774, 7.472], [-10.313, 0.91, 8.03], [-3.293, 0.91, 8.03], [-17.332, 0.91, 8.03], [-8.18, -0.946, 8.271], [-4.332, 6.031, 8.271], [-15.2, -0.946, 8.271], [-12.301, -1.238, 8.809], [-5.282, -1.238, 8.809], [-19.321, -1.238, 8.809], [-10.09, -3.168, 9.06], [-6.242, 3.809, 9.06], [-17.11, -3.168, 9.06], [-13.754, 0.193, 9.286], [-6.734, 0.193, 9.286], [-17.602, -6.784, 9.286], [-12.168, -3.296, 9.286], [-8.32, 3.682, 9.286], [-19.188, -3.296, 9.286], [-10.398, 3.549, 9.51], [-3.379, 3.549, 9.51], [-14.247, -3.429, 9.51], [-8.157, 1.659, 9.879], [-1.135, 1.66, 9.856], [-15.181, 1.654, 9.887], [-10.23, 1.514, 10.086], [-3.233, 1.512, 10.02], [-14.089, -5.468, 10.095], [-8.649, -2.005, 10.088], [-4.808, 4.978, 10.062], [-15.694, -1.999, 10.082], [-12.301, 1.377, 10.3], [-5.313, 1.392, 10.282], [-16.164, -5.589, 10.307], [-10.083, -0.553, 10.538], [-3.07, -0.543, 10.498], [-17.139, -0.559, 10.578], [-7.221, -0.812, 11.076], [-3.373, 6.153, 11.045], [-14.269, -0.808, 11.059], [-12.018, -2.726, 11.299], [-8.21, 4.265, 11.319], [-19.096, -2.714, 11.314], [-9.034, -3.032, 11.916], [-5.233, 3.952, 11.868], [-16.121, -3.025, 11.899], [-10.025, 2.0, 12.135], [-3.086, 2.032, 12.023], [-13.934, -5.019, 12.155], [-10.533, -1.577, 12.32], [-6.76, 5.413, 12.274], [-17.61, -1.593, 12.373], [-12.121, 1.906, 12.381], [-5.11, 1.939, 12.421], [-16.014, -5.051, 12.424], [-14.205, 1.769, 12.556], [-7.163, 1.798, 12.544], [-18.108, -5.172, 12.528], [-12.073, -0.142, 12.729], [-5.059, -0.094, 12.727], [-19.117, -0.107, 12.805], [-7.054, -0.152, 13.364], [-3.269, 6.846, 13.26], [-14.087, -0.193, 13.29], [-8.628, 3.208, 13.222], [-1.828, 3.017, 13.274], [-12.541, -3.868, 13.174], [-9.102, -0.318, 13.186], [-2.153, -0.286, 13.044], [-16.149, -0.377, 13.237], [-6.9, -2.278, 13.413], [-3.046, 4.766, 13.361], [-13.906, -2.316, 13.298], [-11.139, -2.588, 13.893], [-7.096, 4.389, 13.919], [-18.315, -2.694, 13.895], [-15.703, 2.424, 15.638], [-11.793, 2.249, 14.861], [-8.864, 6.21, 15.764], [-4.176, 6.842, 15.68], [-19.176, 2.652, 14.957], [-16.894, 6.209, 15.809], [-12.608, 5.526, 16.119], [-11.436, 9.107, 15.534], [-7.41, 9.467, 14.916], [-21.163, 6.246, 16.011], [-18.539, 4.222, 18.772], [-14.894, 5.54, 18.986], [-11.261, 7.323, 19.017], [-7.479, 8.088, 18.8], [-4.288, 10.069, 18.216], [-16.735, 0.884, 19.0], [-13.165, 2.138, 18.74], [-9.806, 3.796, 18.767], [-6.025, 4.458, 18.219], [-2.573, 6.607, 19.003], [-15.838, 3.262, 21.722], [-12.26, 4.657, 21.722], [-8.683, 6.052, 21.722], [-5.105, 7.448, 21.722], [-19.415, 1.866, 21.722], [-17.423, 6.75, 21.722], [-13.846, 8.146, 21.722], [-10.268, 9.541, 21.722], [-6.691, 10.937, 21.722], [-21.001, 5.355, 21.722], [-18.419, 4.308, 24.496], [-14.842, 5.704, 24.496], [-11.264, 7.099, 24.496], [-7.687, 8.495, 24.496], [-4.109, 9.89, 24.496], [-16.834, 0.819, 24.496], [-13.256, 2.215, 24.496], [-9.678, 3.61, 24.496], [-6.101, 5.006, 24.496], [-2.523, 6.401, 24.496]]}, "structure_relaxed_by_DFT": {"cell_angstrom": [[-3.171, 6.978, 0.0], [-17.888, -6.978, 0.0], [0.0, 0.0, 29.996]], "elements": ["Mo", "Mo", "Mo", "Mo", "Mo", "Mo", "Mo", "Mo", "Mo", "C", "C", "C", "C", "C", "C", "Mo", "Mo", "Mo", "Mo", "Mo", "Mo", "C", "C", "C", "C", "C", "C", "Mo", "Mo", "Mo", "Mo", "Mo", "Mo", "Mo", "Mo", "Mo", "Mo", "Mo", "Mo", "Mo", "Mo", "Mo", "Mo", "Mo", "Mo", "C", "C", "C", "C", "C", "C", "Mo", "Mo", "Mo", "Mo", "Mo", "Mo", "C", "C", "C", "C", "C", "C", "Mo", "Mo", "Mo", "Mo", "Mo", "Mo", "Mo", "Mo", "Mo", "Mo", "Mo", "Mo", "Mo", "Mo", "Mo", "Mo", "Mo", "Mo", "C", "C", "C", "C", "C", "C", "Mo", "Mo", "Mo", "Mo", "Mo", "Mo", "C", "C", "C", "C", "C", "C", "Mo", "Mo", "Mo", "Mo", "Mo", "Mo", "Mo", "Mo", "Mo", "Ca", "Ca", "Ca", "Ca", "Ca", "Ca", "Ca", "Ca", "Ca", "Ca", "Ca", "Ca", "Ca", "Ca", "Ca", "Ca", "Ca", "Ca", "Ca", "Ca", "Ca", "Ca", "Ca", "Ca", "Ca", "Ca", "Ca", "Ca", "Ca", "Ca", "Ca", "Ca", "Ca", "Ca", "Ca", "Ca", "Ca", "Ca", "Ca", "Ca"], "positions_angstrom": [[-11.291, 0.836, 5.5], [-4.272, 0.836, 5.5], [-18.311, 0.836, 5.5], [-8.486, 0.463, 6.064], [-1.466, 0.463, 6.064], [-15.506, 0.463, 6.064], [-13.281, -1.49, 6.278], [-6.262, -1.49, 6.278], [-20.301, -1.49, 6.278], [-9.851, 2.102, 6.064], [-2.832, 2.102, 6.064], [-13.7, -4.876, 6.064], [-8.293, -1.649, 6.086], [-4.445, 5.328, 6.086], [-15.313, -1.649, 6.086], [-10.319, -1.716, 6.608], [-6.471, 5.262, 6.608], [-17.339, -1.716, 6.608], [-11.352, 3.382, 6.91], [-4.332, 3.382, 6.91], [-15.2, -3.595, 6.91], [-10.26, -3.76, 6.891], [-6.412, 3.217, 6.891], [-17.28, -3.76, 6.891], [-11.796, -0.235, 7.039], [-4.776, -0.235, 7.039], [-18.816, -0.235, 7.039], [-8.456, 3.144, 7.264], [-1.436, 3.144, 7.264], [-12.304, -3.834, 7.264], [-13.312, 1.204, 7.472], [-6.292, 1.204, 7.472], [-17.16, -5.774, 7.472], [-10.313, 0.91, 8.03], [-3.293, 0.91, 8.03], [-17.332, 0.91, 8.03], [-8.18, -0.946, 8.271], [-4.332, 6.031, 8.271], [-15.2, -0.946, 8.271], [-12.301, -1.238, 8.809], [-5.282, -1.238, 8.809], [-19.321, -1.238, 8.809], [-10.09, -3.168, 9.06], [-6.242, 3.809, 9.06], [-17.11, -3.168, 9.06], [-13.754, 0.193, 9.286], [-6.734, 0.193, 9.286], [-17.602, -6.784, 9.286], [-12.168, -3.296, 9.286], [-8.32, 3.682, 9.286], [-19.188, -3.296, 9.286], [-10.398, 3.549, 9.51], [-3.379, 3.549, 9.51], [-14.247, -3.429, 9.51], [-8.153, 1.658, 9.871], [-1.131, 1.663, 9.857], [-15.173, 1.654, 9.891], [-10.226, 1.524, 10.079], [-3.226, 1.516, 10.017], [-14.083, -5.458, 10.088], [-8.663, -2.005, 10.087], [-4.827, 4.975, 10.063], [-15.709, -2.006, 10.086], [-12.308, 1.39, 10.313], [-5.323, 1.406, 10.293], [-16.172, -5.58, 10.321], [-10.101, -0.549, 10.531], [-3.094, -0.545, 10.507], [-17.153, -0.556, 10.579], [-7.208, -0.817, 11.086], [-3.371, 6.154, 11.055], [-14.259, -0.824, 11.075], [-12.036, -2.691, 11.297], [-8.222, 4.281, 11.321], [-19.121, -2.687, 11.312], [-9.073, -3.009, 11.88], [-5.259, 3.988, 11.848], [-16.168, -2.998, 11.879], [-10.035, 2.026, 12.13], [-3.098, 2.053, 12.014], [-13.944, -4.982, 12.142], [-10.556, -1.561, 12.332], [-6.785, 5.407, 12.308], [-17.649, -1.592, 12.412], [-12.127, 1.93, 12.375], [-5.119, 1.967, 12.399], [-16.018, -5.033, 12.411], [-14.218, 1.803, 12.526], [-7.168, 1.831, 12.513], [-18.117, -5.137, 12.508], [-12.106, -0.13, 12.721], [-5.089, -0.084, 12.718], [-19.148, -0.097, 12.792], [-7.096, -0.115, 13.372], [-3.308, 6.851, 13.226], [-14.127, -0.177, 13.274], [-8.662, 3.228, 13.26], [-1.847, 3.005, 13.334], [-12.546, -3.829, 13.217], [-9.132, -0.262, 13.164], [-2.184, -0.24, 12.993], [-16.173, -0.306, 13.178], [-6.974, -2.273, 13.357], [-3.076, 4.743, 13.318], [-13.976, -2.324, 13.254], [-11.135, -2.572, 13.911], [-7.155, 4.391, 13.953], [-18.35, -2.697, 13.947], [-15.746, 2.528, 15.681], [-11.789, 2.282, 14.841], [-8.964, 6.265, 15.731], [-4.047, 6.938, 15.62], [-19.164, 2.634, 14.899], [-16.937, 6.351, 15.739], [-12.612, 5.562, 16.129], [-11.499, 9.049, 15.494], [-7.458, 9.436, 14.876], [-20.988, 6.346, 16.014], [-18.566, 4.113, 18.573], [-14.955, 5.606, 18.886], [-11.244, 7.34, 18.946], [-7.422, 8.054, 18.704], [-4.41, 10.268, 17.832], [-16.652, 0.843, 18.977], [-13.148, 2.25, 18.621], [-9.757, 3.843, 18.645], [-5.98, 4.425, 17.991], [-2.567, 6.75, 18.906], [-15.826, 3.282, 21.614], [-12.248, 4.678, 21.614], [-8.671, 6.073, 21.614], [-5.093, 7.469, 21.614], [-19.403, 1.887, 21.614], [-17.412, 6.771, 21.614], [-13.834, 8.166, 21.614], [-10.256, 9.562, 21.614], [-6.679, 10.957, 21.614], [-20.989, 5.375, 21.614], [-18.407, 4.329, 24.388], [-14.83, 5.724, 24.388], [-11.252, 7.12, 24.388], [-7.675, 8.515, 24.388], [-4.097, 9.911, 24.388], [-16.822, 0.84, 24.388], [-13.244, 2.236, 24.388], [-9.667, 3.631, 24.388], [-6.089, 5.026, 24.388], [-2.512, 6.422, 24.388]]}, "work_of_adhesion_is_capped": "The calculated work to part is larger than the metal's own work of cohesion, so the work of adhesion is the latter. The work to part is the interface's, and a margin of under about 0.1 J/m² doesn't settle which would break first.", "notes_on_the_results": {"warnings": ["The first layer's atoms have moved sideways against one another by 1.3 Å in rms, so that layer has turned or rearranged under the rest of the film, and the results are for that structure. In PET-MAD this placing takes 1.91 J/m² to part, against a median of 1.90 for all 16.", "In every placing that PET-MAD tried, some atom left its layer, so this interface is not abrupt."]}, "run_times": ["search of a film's placings with PET-MAD (148 atoms): 132 s on 16 vCPUs (AMD EPYC).", "r²SCAN+rVV10 relaxation of a slab, 5 runs (40 to 148 atoms): 51 to 1,304 s each on 16 vCPUs (AMD EPYC, Intel Xeon)."]}